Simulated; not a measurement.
{"formula": "HfC", "space_group": "Fm-3m", "property": "lattice thermal conductivity", "of": {"temperature_K": 600}, "method": {"name": "the phonons' Boltzmann equation with three-phonon, four-phonon and isotope scattering but none by electrons, and wave-like tunnelling between branches, on forces from r²SCAN", "program": "The DFT code, phono3py 4.13 and FourPhonon 1.3, with our own scripts for the force constants", "known_error": "In our test on six metals, against the lattice's part in published calculations that have the electrons' scattering, three came within 15% and three were about 2 to 4 times too high, and four carbides and nitrides that we checked for their high values were 4 to 9 times too high."}, "notes": ["The conductivity is a mean over directions, for the perfect lattice as it is at 0 K, whether or not that survives to this temperature.", "The force constants were fitted to the forces in 72 randomly displaced supercells, without the long-range forces of Born charges, which need a gap.", "In r²SCAN the crystal has no gap, or one of under 0.1 eV. Heat that electrons carry, which is most of a good metal's, is left out, and so is their scattering of phonons. In our test, InAs, InSb and black phosphorus, whose calculated gaps are under 0.1 eV, came within 13% of their measured conductivities. Cu, TiC and θ-TaN came within 15% of the lattice's part in published calculations that have that scattering, but W was 4 times as high. Al was about 2 to 3.5 times as high as published even without it.", "The strongest bonds set the cubic forces' share, which says little of a loosely held atom.", "The carriers' medians are weighted by the heat that each mode carries, and that of the free path needn't be the product of the other two. These medians follow whichever modes still carry the heat, so more scattering can raise them.", "Branches are counted from the lowest at each wavevector.", "The phonons' mesh has 9,261 wavevectors, and a listed mode's share of the heat is that of all its equivalent wavevectors together. The modes nearest Γ also stand for the longer waves that the mesh misses, so their shares, and those of the lowest frequencies, depend on the mesh.", "Tunnelling between branches is in the conductivity, and is left out of the shares of the heat and of the medians. Tunnelling isn't calculated again for any figure in grains, with one isotope or without four-phonon scattering.", "The grains' walls are taken to scatter every phonon.", "The heat capacity and the diffusivity too are the vibrations' alone.", "The supercells' electrons are smeared by 0.2 eV, which weakens any anomaly that comes from the Fermi surface.", "Wavevectors q are in the reciprocal axes of the conventional cell.", "The values leave out spin–orbit coupling."], "structure": {"cell": {"a": 4.641}, "sites": [["Hf", "4a", 0, 0, 0], ["C", "4b", 0.5, 0.5, 0.5]], "relaxed_in": "r²SCAN", "starting_structure": "a calculated one from the Materials Project"}, "values": {"conductivity_W_per_m_K": 30, "isotopically_pure_conductivity_W_per_m_K": 31, "conductivity_in_100_nm_grains_W_per_m_K": 20, "lattice_thermal_diffusivity_mm2_per_s": 9.7, "isochoric_heat_capacity_MJ_per_m3_K": 3.06, "heat_carriers": {"median_free_path_nm": 44, "median_speed_km_per_s": 2.4, "median_lifetime_ps": 16, "percent_of_heat_capacity_that_carries_half_the_heat": 8.1}, "frequency_below_which_heat_is_carried_cm-1": {"50%": 140, "90%": 199}, "percent_of_heat_by_frequency_cm-1": {"0 to 100": 24, "100 to 200": 66, "200 to 300": 3, "300 to 400": 0, "400 to 500": 1, "500 to 600": 4, "over 600": 1}, "percent_of_heat_by_branch": {"1": 18, "2": 46, "3": 30, "4": 1, "5": 3, "6": 2}, "modes_that_carry_the_most_heat": [{"branch": 3, "at": "q = (1/21, 1/21, 1/21)", "equivalent_wavevectors": 8, "frequency_cm-1": 36, "speed_km_per_s": 5.9, "lifetime_ps": 100, "percent_of_heat": 3.2}, {"branch": 2, "at": "q = (2/21, 0, 0)", "equivalent_wavevectors": 6, "frequency_cm-1": 26, "speed_km_per_s": 3.7, "lifetime_ps": 130, "percent_of_heat": 1.1}, {"branch": 1, "at": "q = (2/21, 0, 0)", "equivalent_wavevectors": 6, "frequency_cm-1": 26, "speed_km_per_s": 3.7, "lifetime_ps": 130, "percent_of_heat": 1.1}, {"branch": 1, "at": "q = (2/21, 2/21, 0)", "equivalent_wavevectors": 12, "frequency_cm-1": 36, "speed_km_per_s": 3.6, "lifetime_ps": 60, "percent_of_heat": 0.9}, {"branch": 3, "at": "q = (4/21, 4/21, 2/21)", "equivalent_wavevectors": 24, "frequency_cm-1": 116, "speed_km_per_s": 5.0, "lifetime_ps": 18, "percent_of_heat": 0.8}, {"branch": 3, "at": "q = (2/21, 2/21, 0)", "equivalent_wavevectors": 12, "frequency_cm-1": 58, "speed_km_per_s": 5.7, "lifetime_ps": 25, "percent_of_heat": 0.8}, {"branch": 3, "at": "q = (1/7, 1/7, 1/21)", "equivalent_wavevectors": 24, "frequency_cm-1": 87, "speed_km_per_s": 5.3, "lifetime_ps": 15, "percent_of_heat": 0.8}, {"branch": 3, "at": "q = (2/7, 4/21, 2/21)", "equivalent_wavevectors": 48, "frequency_cm-1": 139, "speed_km_per_s": 4.5, "lifetime_ps": 9.9, "percent_of_heat": 0.7}], "heat_capacity_weighted_anharmonic_linewidth_percent_of_frequency": 1.5, "cubic_forces_at_classical_thermal_displacements_percent_of_harmonic": 13, "four_phonon_percent_of_heat_carrying_phonons_scattering": 15, "tunnelling_percent_of_conductivity": 1}, "ground_state": {"method": "r²SCAN", "program": "dft", "energy_above_hull_meV_per_atom": 0, "magnetic_order": "none"}, "notes_on_the_results": {"notes": ["The conductivity would be 26% higher without four-phonon scattering, and 9% lower in the relaxation-time approximation.", "Our own correction for the longest sound waves, which phono3py's mesh samples poorly, gives 4% of the conductivity.", "A separate calculation of its harmonic spectrum, by frozen waves, found no imaginary mode at its own wavevectors."]}, "run_times": {"this_property": ["Drawing of randomly displaced supercells: 1 s on 4 vCPUs (Intel Xeon).", "r²SCAN single point, 70 runs: from 8 s (18 atoms, 90 k-points) to 64 s (30 atoms, 50 k-points) on 16 vCPUs, summing to 28 min.", "r²SCAN single point, 6 runs (18 atoms): from 20 s (72 k-points) to 48 s (75 k-points) on 4 vCPUs, summing to 3.7 min.", "phono3py and FourPhonon, phonon Boltzmann transport with three-phonon scattering and randomly sampled four-phonon processes, after a fit of force constants to given forces (2 atoms, 9,261 three-phonon q-points): 2.0 min on 16 vCPUs (AMD EPYC).", "Together these used 8.2 vCPU-hours."]}}